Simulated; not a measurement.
{"formula": "RbAmTe4", "space_group": "P4/nbm", "property": "relaxed structure and formation energy", "method": {"name": "r²SCAN+rVV10", "program": "dft", "known_error": "On compounds of Pa to Cm in our tests, with or without rVV10, it missed over 50 measured formation enthalpies by 0.07 to 0.08 eV per atom and 147 volumes by 2.2% on average."}, "notes": ["DFT took every step of the relaxation. No distortion of lower symmetry was looked for, except any that an order of spins or orbitals brings, so the crystal may be unstable against one.", "The values with spin–orbit coupling rest on a further run, with no atom moved and the spins started along c. All the others leave it out. With Pa to Cm we haven't tested the coupling's effect on the formation energy against measurement, and it can differ much between functionals and between programs.", "The hull is built from a list of measured and predicted phases of these elements, in the same method. Most of those were relaxed by a learned potential and then loosely by DFT, which in a few left the potential's cell as it was.", "In our tests the cohesive energies of Th to Cm missed by up to 1 eV per atom.", "The density takes Am's mass number as 243.", "The states at the Fermi level are averaged over about 0.1 eV.", "Our list of phases has no other structure of this formula, so none was compared.", "Nearly all the compounds of Am from which the hull is built are copies of like elements' compounds, so a missing competing phase is likelier than usual.", "A partly filled 5f shell has several states in r²SCAN, and a calculation can end in one that is up to 0.1 eV per atom above the lowest, with another gap and another ranking of the magnetic orders. In our tests, r²SCAN's volumes for metals with moments on americium ran from 4 to 15% too large. In our tests against measurement, r²SCAN bound trivalent americium too weakly, by about 0.8 eV for each Am atom, and tetravalent by 0.4. So it can make americium divalent where it really isn't.", "The moments on americium are the spins alone, without the orbital moment. In trivalent americium, the usual kind, the orbital moment cancels the spin, so americium may really have no moment.", "Americium has no stable isotope, so this crystal is radioactive.", "DFT can miss strong correlation in the 5f bands of americium, so the real states at the Fermi level may be quite different.", "r²SCAN+rVV10 can give a metal moments that are too large, or that the real one lacks, and can choose the wrong order."], "caution": "Some of these results are doubtful; see the notes after them.", "values": {"formation_energy_eV_per_atom": -0.991, "energy_above_hull_meV_per_atom": 4, "cohesive_energy_eV_per_atom": 3.24, "band_gap_eV": 0.0, "states_at_fermi_level_per_eV_per_atom": 0.47, "unenhanced_sommerfeld_coefficient_mJ_per_K2_per_mol_of_atoms": 1.11, "density_g_per_cm3": 6.47, "volume_Å3_per_atom": 35.91, "magnetic_order": "ferromagnetic", "kind_of_order_is_decided_in_this_method": false, "net_moment_μB_per_formula_unit": 6.29, "formation_energy_with_spin_orbit_eV_per_atom": -0.992, "band_gap_with_spin_orbit_eV": 0.0, "states_at_fermi_level_with_spin_orbit_per_eV_per_atom": 0.81, "dimensions_of_bonding": 3, "is_polar": false, "nearest_neighbours_Å": {"Te–Te": 2.79, "Am–Te": 3.27, "Rb–Te": 3.74}, "neighbours": {"Rb": "8 Te at 3.74 Å", "Am": "8 Te at 3.27 Å [AmTe₈ square antiprism]", "Te": "1 Te at 2.79 Å, 2 Am at 3.27 Å and 2 Rb at 3.74 Å"}, "lowest_mixture_of_other_formulas": [{"formula": "AmTe2", "space_group": "P4/nmm", "share_of_atoms": 0.5, "formation_energy_eV_per_atom": -1.253, "structure_is_by_analogy": true}, {"formula": "Rb2Te5", "space_group": "C2/m", "share_of_atoms": 0.292, "formation_energy_eV_per_atom": -0.642, "structure_is_from": "the Materials Project"}, {"formula": "Rb2Te3", "space_group": "Pnma", "share_of_atoms": 0.208, "formation_energy_eV_per_atom": -0.872, "structure_is_from": "the Materials Project"}], "energy_above_that_mixture_meV_per_atom": 4}, "structure": {"origin_choice": 2, "cell": {"a": 6.822, "c": 9.26}, "sites": [["Rb", "2a", 0.25, 0.25, 0], ["Am", "2b", 0.25, 0.25, 0.5], ["Te", "8m", 0.1053, 0.8947, 0.2886]], "relaxed_in": "r²SCAN+rVV10", "before_relaxation": {"source": "a guess, made by putting other elements into another crystal's structure, with its cell estimated from like compounds, by learned potentials and a fit to DFT's volumes", "space_group": "P4/nbm", "origin_choice": 2, "cell": {"a": 7.003, "c": 9.097}, "sites": [["Rb", "2a", 0.25, 0.25, 0], ["Am", "2b", 0.25, 0.25, 0.5], ["Te", "8m", 0.108, 0.892, 0.2938]]}}, "notes_on_the_results": {"notes": ["Through its 8 Te, Am shares edges with 4 Am. That count leaves out Rb.", "The formation energy is relative to bcc Rb, double hcp Am (antiferromagnetic in r²SCAN+rVV10, unlike the real metal) and trigonal Te.", "The relaxed crystal is itself among the listed phases, one built by analogy with a form of RbNdTe₄.", "The magnetic order is undecided, since the lowest states are too close to rank with confidence.", "Spin–orbit coupling's change in the states at the Fermi level is so large that it may come from a sharp peak in the density of states, and is then unreliable."]}, "run_times": {"relaxation_and_ground_state": ["r²SCAN+rVV10 single point, 6 runs (12 atoms, spin-polarised): from 65 s (36 k-points, light settings) to 2.4 min (72 k-points, light settings) on 4 vCPUs (Intel Xeon), summing to 9.2 min.", "r²SCAN+rVV10 single point, 8 runs (spin-polarised, light settings): from 24 s (12 atoms, 96 k-points) to 88 s (24 atoms, 36 k-points) on 16 vCPUs, summing to 6.5 min.", "r²SCAN+rVV10 relaxation, 7 runs (spin-polarised): from 96 s (12 atoms, 108 k-points, 2 steps) to 6.4 min (24 atoms, 108 k-points, 4 steps) on 16 vCPUs (Intel Xeon), summing to 24 min.", "r²SCAN+rVV10 single point with band energies (12 atoms, 200 k-points, bands at 109 k-points, spin-polarised): 57 s on 16 vCPUs (AMD EPYC).", "r²SCAN+rVV10 single point with density of states (12 atoms, 54 k-points, 432-point k-mesh for the density of states, spin-polarised): 70 s on 16 vCPUs (Intel Xeon).", "r²SCAN+rVV10+SOC single point with density of states (12 atoms, 54 k-points, 432-point k-mesh for the density of states): 15 min on 16 vCPUs (Intel Xeon).", "Together these used 13 vCPU-hours."]}}